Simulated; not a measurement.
{"formula": "TlGaSe2", "space_group": "C2/c", "property": "relaxed structure and ground state", "method": {"name": "r²SCAN+D4", "program": "dft", "in_general": "The crystal is relaxed with density functional theory in a plane-wave PAW code, using r²SCAN+D4, with spin. That is r²SCAN, a meta-GGA functional, with the D4 correction for dispersion forces. DFT starts from a learned potential's guess (PET-MAD or PET-OMat) where that lies near the starting structure, and from the starting structure too where the guess goes far. A few collinear magnetic orders are tried wherever a moment survives, and the relaxation keeps the starting symmetry unless such an order lowers it. All this is at 0 K, for perfectly ordered crystals, without zero-point energy, spin–orbit coupling or a Hubbard U. D4 adds an attraction between pairs of atoms, whose strength goes by their elements, their numbers of neighbours and their estimated charges, and a term for triples. For many elements the pairs' strength can change abruptly with the number of neighbours, which put steps of up to 40 meV per atom in the energies of their measured crystals as we scaled the cells. Such steps turned up with Be, Na, Mg, K, Ca, Cr, Mn, Fe, Co, Ni, Rb, Sr, Tc, Ru, Pd, In, Sn, Cs, Ba, Eu, Re, Os, Tl and Pb, though seldom with some of them. Smaller ones, of up to about 7 meV per atom, also turned up with some of the other elements, most often Mo and W.", "caveats": ["Spin–orbit coupling, which is left out, may narrow this gap. In our tests on 202 insulators with thallium, pooled over methods from PBE and r²SCAN to hybrids and G₀W₀, it took 0.15 eV off the gap in the median, and up to 1.0."]}, "notes": ["The dispersion term of r²SCAN+D4 can change abruptly with an atom's number of neighbours. As we scaled measured crystals' cells, this put steps of up to 13 meV per atom in the energies of some with Tl. We didn't check this crystal or its elements' references for such a step. One could make its cell and energy wrong."], "values": {"volume_Å3_per_atom": 29.39, "density_g_per_cm3": 6.1, "formation_energy_eV_per_atom": -0.696, "band_gap_eV": 1.82, "least_direct_gap_eV": 1.89, "magnetic_order": "none"}, "structure": {"cell": {"a": 10.891, "b": 10.876, "c": 16.156, "beta": 100.65}, "sites": [["Tl", "8f", 0.0464, 0.1998, 0.3958], ["Tl", "8f", 0.22, 0.4368, 0.1156], ["Ga", "8f", 0.1, 0.1831, 0.6653], ["Ga", "8f", 0.1467, 0.4306, 0.8352], ["Se", "4e", 0, 0.4354, 0.25], ["Se", "4e", 0, 0.9533, 0.25], ["Se", "8f", 0.0517, 0.3037, 0.9278], ["Se", "8f", 0.2035, 0.0585, 0.5747], ["Se", "8f", 0.2417, 0.1933, 0.2494]], "relaxed_in": "r²SCAN+D4", "starting_structure": "a measured one from the Crystallography Open Database", "before_relaxation": {"space_group": "C2/c", "cell": {"a": 10.779, "b": 10.776, "c": 15.663, "beta": 99.99}, "sites": [["Tl", "8f", 0.0353, 0.1891, 0.386], ["Tl", "8f", 0.2156, 0.4377, 0.1136], ["Ga", "8f", 0.1, 0.191, 0.662], ["Ga", "8f", 0.145, 0.438, 0.839], ["Se", "4e", 0, 0.426, 0.25], ["Se", "4e", 0, 0.946, 0.25], ["Se", "8f", 0.048, 0.312, 0.938], ["Se", "8f", 0.207, 0.062, 0.571], ["Se", "8f", 0.238, 0.19, 0.248]]}}, "measured": ["Measured at an unlisted temperature: a = 10.779 Å, b = 10.776 Å, c = 15.663 Å and β = 99.99° (Johnsen et al., Chemistry of Materials, 2011; COD 4000782). The relaxed volume is 5.0% larger. In the measured cell, the relaxed fractional coordinates put every atom within 0.22 Å of its measured place."], "notes_on_the_results": {"notes": ["Relaxed TlGaSe₂: space group C2/c, 32 atoms in the primitive cell, 29.39 Å³ per atom, 6.10 g/cm³", "Neighbours: Tl1 has 8 Se at 3.41 to 4.00 Å and 2 Tl at 3.85 and 3.86 Å. Tl2 has 8 Se at 3.40 to 4.05 Å, 2 Tl at 3.85 and 3.86 Å and 2 Ga at 3.94 and 4.04 Å. Ga1 and Ga2 have 4 Se at 2.40 to 2.42 Å [GaSe₄ tetrahedron, angles 106 to 113°]. Se1, Se2 and Se5 have 2 Ga at 2.40 to 2.41 Å (104 to 105° apart) and 4 Tl at 3.40 to 3.55 Å. Se3 and Se4 have 2 Ga at 2.41 to 2.42 Å (104 to 107° apart) and 4 Tl at 3.41 to 4.05 Å. The shortest Ga–Ga distance is 3.80 Å.", "DFT ends in this structure from the starting structure. From a learned potential's guess it ends with 26 of the 32 atoms over 0.15 Å from their places here, by up to 0.30 Å for Se, in a cell that is strained by up to 3%. That is 67 meV higher for all 32 atoms together, though on another k-mesh.", "Formation energy: −0.696 eV per atom, from hcp Tl (space group P6_3/mmc), α-Ga (space group Cmce) and trigonal Se (space group P3_121).", "Magnetism: no moments survive from a start with parallel spins.", "Band gap (r²SCAN+D4): 1.82 eV, indirect, from Γ to a point near k = (0.29, 0, 0.41). At their nearest, the two edges' k-points lie 0.26 Å⁻¹ apart. The least direct gap is 1.89 eV, at a point near k = (0, 0.12, 0). Spin–orbit coupling, which is left out, may narrow this gap. In our tests on 202 insulators with thallium, pooled over methods from PBE and r²SCAN to hybrids and G₀W₀, it took 0.15 eV off the gap in the median, and up to 1.0. Here k is in the reciprocal axes of the conventional cell."]}, "run_times": {"this_calculation": ["The learned potential PET-MAD, first guess at the structure, which DFT may not use (32 atoms): 17 s on 4 vCPUs (Intel Xeon).", "r²SCAN+D4 single point, 2 runs (32 atoms, 16 k-points, spin-polarised): 28 to 93 s each on 16 vCPUs.", "r²SCAN+D4 relaxation, 5 runs (32 atoms): from 29 s (48 k-points, 2 steps) to 1.7 min (48 k-points, 3 steps) on 16 vCPUs, summing to 5.2 min.", "r²SCAN+D4 single point with band energies, 3 runs (32 atoms, 16 k-points): from 20 s (bands at 23 k-points) to 44 s (bands at 42 k-points) on 16 vCPUs (AMD EPYC), summing to 98 s.", "Together these used 2.4 vCPU-hours."]}}